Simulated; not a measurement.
{"formula": "SmCoGe2", "space_group": "Cmcm", "property": "optical response and colour of a metal", "method": {"name": "r²SCAN", "program": "our DFT code", "known_error": "In our tests on 21 metals, its reflectance near 633 nm missed the measured one by 4 percentage points in the median, but by 19 to 28 in copper, TiN and AuAl₂, and in an earlier test by 38 in VN."}, "notes": ["The spectrum is that of independent particles, without local fields or spin–orbit coupling. The free electrons' damping isn't calculated, but taken as 0.1 eV. The transitions between bands are smeared by 0.1 eV, and their lifetimes, which would smooth peaks and dips, are left out.", "A reflectance is a flat surface's at normal incidence, and the colour is that of its mirror reflection in daylight. They and ε are means over polarisations. The film is free-standing and has that mean ε, and the sunlight is AM1.5G. The sphere is far smaller than the wavelength, and a value for a range is a mean over photon energy. The dip is the lowest clear local minimum from 390 to 750 nm, and its place is only rough.", "The 4f electrons of Sm are held in the core, so every transition from or to them is missing.", "The lowest plasmon is taken as the first energy at which ε₁ rises through zero with an ε₂ under 2, or under 5 if that zero is sharp. The strongest peak of energy loss can lie far higher. Over 8 eV ε₁ often grazes zero, so the plasmon can be many eV wide, and another zero could have counted. Its energy hasn't been tested against measurement.", "The remaining notes are on the crystal's structure and ground state.", "Sm is calculated as trivalent, with its 4f electrons held in the core, so their moment and levels are left out. Its PAW file is pslibrary's, regenerated with an added f projector that was set by agreement with VASP."], "caution": "The crystal's structure or ground state is in some doubt; see the notes after the results.", "values": {"unscreened_plasma_energy_of_free_electrons_eV": 4.51, "least_unscreened_plasma_energy_over_polarisations_eV": 2.73, "polarisation_of_plasmon_and_onset": "along c", "lowest_plasmon_eV": 16.36, "interband_onset_eV": null, "reflectance_percent": {"450 nm": 41, "550 nm": 39, "633 nm": 41, "650 nm": 42}, "permittivity_at_633_nm": {"ε1": 2.9, "ε2": 12}, "dip_in_reflectance": {"wavelength_nm": 570, "reflectance_percent": 39}, "interband_ε2": {"0.5 eV": 40, "0.75 eV": 28, "1 eV": 21, "1.25 eV": 17, "1.5 eV": 15, "2 eV": 11, "3 eV": 13, "5 eV": 12}, "colour_CIELAB": {"L*": 69, "a*": 1, "b*": -1, "C*": 2}, "sunlight_absorbed_by_an_opaque_piece_percent": 48, "daylight_through_a_10_nm_film_percent": 36, "width_of_hyperbolic_range_eV": 0.0, "absorption_of_a_small_sphere_in_water_um2_per_um3": {"400 to 700 nm": 15, "700 to 1350 nm": 8.3}, "mean_interband_ε2_from_800_to_2500_nm": 23}, "structure": {"cell": {"a": 4.194, "b": 16.468, "c": 4.171}, "sites": [["Sm", "4c", 0, 0.1091, 0.25], ["Co", "4c", 0, 0.3176, 0.25], ["Ge", "4c", 0, 0.4547, 0.25], ["Ge", "4c", 0, 0.7497, 0.25]], "relaxed_in": "r²SCAN", "starting_structure": "a calculated one from the Materials Project"}, "ground_state": {"method": "r²SCAN", "program": "our DFT code", "energy_above_hull_meV_per_atom": 0, "magnetic_order_without_4f_moments": "none"}, "notes_on_the_results": {"notes": ["The free electrons' plasma energy is 4.51 eV (4.9 along a, 2.7 along b and 5.5 along c). The plasmon is given for light polarised along c, where the crystal conducts best. That polarisation's ε₁ first rises through zero at 1.99 eV, but with an ε₂ of 10 that is too damped to count as a plasmon. The lowest zero that is sharp, or has little loss, is the plasmon at 16.36 eV.", "Up to 8 eV, the mean ε₂ of the transitions between bands has a local peak of 14 at 3.3 eV. For light polarised along c, the ε₂ of the transitions between bands is already over 1 at 0.3 eV, the lowest energy that is looked at, so no onset is given. A clear window, in which it stays under 1 just above the plasmon, is looked for only where the plasmon lies under 5 eV.", "At 633 nm, by axis, ε is 2.6 + 8.1i along a, 6.5 + 17i along b and −0.39 + 10i along c. Depending on the polarisation, it reflects 34% along a, 46% along b and 43% along c, a contrast of 12 points.", "The absorption of a small sphere of it in water has no strong, clear peak between 0.5 and 5 eV, but rises to 40 μm² per μm³ by 5 eV. The sphere's plasmon needs ε₁ near −3.5 and a small ε₂.", "From 3.52 eV to 4.74 eV, ε₁ is negative for one polarisation and positive for another, and that is the widest of several such stretches. But to count as hyperbolic it has to be larger in size than ε₂ in both, and no such range is 0.05 eV wide. Within that stretch it comes nearest at 4.04 eV, where ε is 4.2 + 12i along a, −1.4 + 12i along b and 0.71 + 12i along c.", "The remaining notes are on the crystal's structure and ground state.", "Learned potentials relaxed some other structures of this formula and put them higher, and DFT didn't calculate them, so one may still be lower."]}, "run_times": {"this_property": ["Our DFT code, r²SCAN single point with independent-particle optics (8 atoms, 448 k-points, 63 empty bands): 42 min on 4 vCPUs (AMD EPYC)."]}}